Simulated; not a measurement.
{"formula": "SrMgF4", "space_group": "P2_1", "property": "the band gap in LAK, TASK, mTASK or HLE17, semilocal stand-ins for a hybrid", "method": {"name": "a meta-GGA made for gaps, starting from the crystal as relaxed in r²SCAN", "program": "VASP 6.6.1", "settings": {"functional": "mTASK"}, "run_in": "mTASK", "in_general": "Each meta-GGA is self-consistent on the ground state's structure and magnetic order, without spin–orbit coupling. Against measured gaps, our mean signed errors for s–p semiconductors and for insulators over 4.5 eV were: TASK +0.1 and −0.5 eV, mTASK +0.4 and +0.5, LAK −0.2 and −2.4, HLE17 −0.3 and −1.7, and r²SCAN −0.6 and −2.5. All were low for oxides with empty d shells, and TASK averaged −0.7 in oxides and fluorides. VASP gives the levels, and our own scripts find the band edges. Any check in GPAW calls Libxc through a wrapper of our own for LAK and HLE17, and makes some of its PAW files afresh."}, "structure": {"cell": {"a": 7.473, "b": 16.888, "c": 7.801, "beta": 105}, "sites": [["Sr", "2a", 0.1576, 0, 0.1632], ["Sr", "2a", 0.1521, 0.67, 0.6604], ["Sr", "2a", 0.1681, 0.3349, 0.6652], ["Sr", "2a", 0.1821, 0.6799, 0.1679], ["Sr", "2a", 0.2151, 0.0187, 0.683], ["Sr", "2a", 0.2318, 0.3542, 0.1828], ["Mg", "2a", 0.3263, 0.8596, 0.4563], ["Mg", "2a", 0.3262, 0.8571, 0.9559], ["Mg", "2a", 0.3319, 0.1936, 0.9598], ["Mg", "2a", 0.3387, 0.1927, 0.4557], ["Mg", "2a", 0.3383, 0.5245, 0.4621], ["Mg", "2a", 0.3428, 0.5251, 0.9584], ["F", "2a", 0.0892, 0.9198, 0.8712], ["F", "2a", 0.0958, 0.5839, 0.3864], ["F", "2a", 0.0984, 0.9248, 0.4287], ["F", "2a", 0.1006, 0.2591, 0.9276], ["F", "2a", 0.113, 0.2598, 0.3744], ["F", "2a", 0.1118, 0.5888, 0.9134], ["F", "2a", 0.16, 0.7656, 0.4276], ["F", "2a", 0.171, 0.1002, 0.4007], ["F", "2a", 0.172, 0.4334, 0.9029], ["F", "2a", 0.177, 0.0989, 0.9388], ["F", "2a", 0.2124, 0.4256, 0.446], ["F", "2a", 0.2091, 0.756, 0.9098], ["F", "2a", 0.275, 0.1906, 0.6921], ["F", "2a", 0.2763, 0.859, 0.1942], ["F", "2a", 0.3372, 0.5467, 0.7099], ["F", "2a", 0.3495, 0.507, 0.2118], ["F", "2a", 0.3821, 0.8705, 0.7192], ["F", "2a", 0.3841, 0.2072, 0.2193], ["F", "2a", 0.4206, 0.9723, 0.4557], ["F", "2a", 0.4237, 0.9681, 0.0051], ["F", "2a", 0.4312, 0.3054, 0.9497], ["F", "2a", 0.4344, 0.634, 0.4464], ["F", "2a", 0.4515, 0.2982, 0.5249], ["F", "2a", 0.4521, 0.63, 0.0381]], "relaxed_in": "r²SCAN", "starting_structure": "a measured one from the Crystallography Open Database"}, "values": {"band_gap_in_mTASK_in_eV": 11.72, "excess_of_the_least_direct_gap_over_the_band_gap_in_mTASK_in_eV": 0}, "notes_on_the_results": {"notes": ["Band gap in mTASK, by VASP, on the structure that r²SCAN gave: 11.72 eV, direct, at Γ.", "Band gap in r²SCAN itself, by our DFT code in the ground state: 7.72 eV, direct, at Γ."]}, "run_times": {"this_calculation": ["VASP, mTASK ground state and band-edge search (72 atoms, 12 k-points): 2.1 h on 16 vCPUs (Intel Xeon)."]}}